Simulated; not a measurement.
{"formula": "Mg3IrAl3Ge2", "space_group": "P-62m", "property": "optical response and colour of a metal", "method": {"name": "r²SCAN", "program": "dft", "known_error": "In our tests on 21 metals, its reflectance near 633 nm missed the measured one by 4 percentage points in the median, but by 19 to 28 in copper, TiN and AuAl₂, and in an earlier test by 38 in VN."}, "notes": ["The spectrum is that of independent particles, without local fields or spin–orbit coupling. The free electrons' damping isn't calculated, but taken as 0.1 eV. The transitions between bands are smeared by 0.1 eV, and their lifetimes, which would smooth peaks and dips, are left out.", "A reflectance is a flat surface's at normal incidence, and the colour is that of its mirror reflection in daylight. They and ε are means over polarisations. The film is free-standing and has that mean ε, and the sunlight is AM1.5G. The sphere is far smaller than the wavelength, and a value for a range is a mean over photon energy. The dip is the lowest clear local minimum from 390 to 750 nm, and its place is only rough.", "The lowest plasmon is taken as the first energy at which ε₁ rises through zero with an ε₂ under 2, or under 5 if that zero is sharp. The strongest peak of energy loss can lie far higher. Over 8 eV ε₁ often grazes zero, so the plasmon can be many eV wide, and another zero could have counted. Its energy hasn't been tested against measurement."], "values": {"unscreened_plasma_energy_of_free_electrons_eV": 5.26, "least_unscreened_plasma_energy_over_polarisations_eV": 5.04, "polarisation_of_plasmon_and_onset": "along c", "lowest_plasmon_eV": 16.65, "interband_onset_eV": null, "reflectance_percent": {"450 nm": 47, "550 nm": 53, "633 nm": 46, "650 nm": 45}, "permittivity_at_633_nm": {"ε1": 9.3, "ε2": 17}, "dip_in_reflectance": {"wavelength_nm": 460, "reflectance_percent": 47}, "interband_ε2": {"0.5 eV": 8.1, "0.75 eV": 8.4, "1 eV": 18, "1.25 eV": 20, "1.5 eV": 13, "2 eV": 18, "3 eV": 20, "5 eV": 9.0}, "colour_CIELAB": {"L*": 77, "a*": -6, "b*": 4, "C*": 7}, "sunlight_absorbed_by_an_opaque_piece_percent": 46, "daylight_through_a_10_nm_film_percent": 21, "width_of_hyperbolic_range_eV": 0.0, "absorption_of_a_small_sphere_in_water_um2_per_um3": {"400 to 700 nm": 11, "700 to 1350 nm": 7.4}, "mean_interband_ε2_from_800_to_2500_nm": 14}, "structure": {"cell": {"a": 6.751, "c": 3.968}, "sites": [["Mg", "3f", 0.4004, 0, 0], ["Ir", "1a", 0, 0, 0], ["Al", "3g", 0.7595, 0, 0.5], ["Ge", "2d", "1/3", "2/3", 0.5]], "relaxed_in": "r²SCAN", "starting_structure": "a calculated one from the Alexandria database"}, "ground_state": {"method": "r²SCAN", "program": "dft", "energy_above_hull_meV_per_atom": 70, "magnetic_order": "none"}, "notes_on_the_results": {"notes": ["The free electrons' plasma energy is 5.26 eV (5.0 across c and 5.7 along c). The plasmon is given for light polarised along c, where the crystal conducts best. That polarisation's ε₁ first rises through zero at 1.17 eV, but with an ε₂ of 11 that is too damped to count as a plasmon. The lowest zero that is sharp, or has little loss, is the plasmon at 16.65 eV.", "Up to 8 eV, the mean ε₂ of the transitions between bands has local peaks of 20 at 1.2 eV, 23 at 2.3 eV and 22 at 3.2 eV. For light polarised along c, the ε₂ of the transitions between bands is already over 1 at 0.3 eV, the lowest energy that is looked at, so no onset is given. A clear window, in which it stays under 1 just above the plasmon, is looked for only where the plasmon lies under 5 eV.", "At 633 nm, depending on the polarisation, it reflects 44% across c and 51% along c, a contrast of 8 points by the unrounded values.", "Between 0.5 and 5 eV, a small sphere of it in water absorbs with its most prominent peak at 1.53 eV, where its cross-section for each volume is 11 μm² per μm³ and ε is −1.1 + 13i for the polarisation that absorbs most. By 5 eV that cross-section has risen further, to 51. The sphere's plasmon needs ε₁ near −3.5 and a small ε₂.", "From 1.17 eV to 1.55 eV, ε₁ is negative for one polarisation and positive for another, and that is the widest of several such stretches. But to count as hyperbolic it has to be larger in size than ε₂ in both, and no such range is 0.05 eV wide. Within that stretch it comes nearest at 1.44 eV, where ε is −4.6 + 17i across c and 3.7 + 13i along c."]}, "run_times": {"this_property": ["r²SCAN single point with independent-particle optics (9 atoms, 539 k-points, 95 bands, k·p interpolation between the k-points): 54 s on 4 vCPUs (AMD EPYC)."]}}